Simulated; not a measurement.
{"film": "amorphous SiO₂", "guest": "Tl", "charge": "+1", "method": "Plane-wave PAW DFT in our DFT code, at Γ, in fixed periodic cells with one added atom of the guest. Many starts were proposed by a learned potential, and r²SCAN found every structure here, with a cutoff of 330 eV, coarse grids and a held total spin. Energies are single points at those structures, with a free spin and the program's search for lower electronic states, in r²SCAN, r²SCAN+rVV10 and PBEsol at 570 eV, and in HSE06 and DD-PBE0 at 510 eV. (The cutoffs are smooth, and the program's warnings quote their upper ends, 10% higher.) Another method may prefer another site, spin or path than r²SCAN's. DD-PBE0 is PBE0 with 1/ε∞ of exact exchange, here 0.47. A full shell with a wide gap was tested for a magnetic state only in r²SCAN. There is no spin–orbit coupling, and no thermal or zero-point term. A cell's highest filled and lowest empty Kohn–Sham levels are given where they lie at the guest, shifted for its images, which can put them outside the gap.", "cells": "The film is modelled by 6 periodic cells, with no surface, which were chosen from 12 for a low energy, a wide gap and few dangling bonds. First the learned potential PET-MAD-S 1.6 quenched them from the melt at a median rate of about 80 K/ps, with springs to keep hot anions from pairing. r²SCAN, in an earlier build of our DFT code, then aged each by keeping whichever of over 100 local disturbances lowered it, and r²SCAN+rVV10 relaxed it to zero stress. This record uses 4 of them.", "check_against_measurements": "This missed its check. In SiO₂, r²SCAN's barriers of Na⁺ and Cu⁺ are 32% and 19% under those from transit times in thermal oxide: 0.66 eV (Stagg, Appl. Phys. Lett., 1977) and 0.93 ± 0.2 eV (Shacham-Diamand et al., J. Electrochem. Soc., 1993, where the charge is our assumption). Ag⁺'s and Cs⁺'s are 56% and 35% under measurements that may include an ion's injection or its release from a trap.", "known_errors": "Cells' barriers scatter by a median 21% of their mean. A missed chain leaves a barrier too high, and a missed site too low. Searched twice as hard from another seed, 11 barriers under 2.8 eV moved by a mean of 7% (37% at worst). Higher ones are usually too high: 11 moved by a mean of 12% (39% at worst), mostly downwards. The RPA, at r²SCAN's structures, differed from 113 full shells' barriers by a mean of 4%, and VASP's r²SCAN from 14 barriers by 1%. In cells four times as large, 9 barriers at charge +1 moved by a mean of 1.4%, and 3 other saddles weren't found again. Real films have rarer and deeper traps, and other defects, than a few small cells do.", "film_alone": {"atoms_in_a_cell": {"O": 72, "Si": 36}, "density_g_per_cm3": 2.24, "r²SCAN_permittivity_at_Γ_as_a_median_of_three_cells": {"static": 3.82, "optical": 2.14}, "gap_at_Γ_eV": {"r²SCAN": 6.39, "r²SCAN+rVV10": 6.27, "PBEsol": 5.66, "HSE06": 7.5, "DD-PBE0": 10.58}}, "definitions": "A cell's barrier is the highest top on the lowest chain of hops found that takes the guest from its lowest site to a site at least 10 Å away, and counts from the lowest site. The search, in r²SCAN, pulled the guest from the low sites in many directions, ran elastic bands between some of them, converged the saddles that mattered, and relaxed to both sides of each. The other methods were run only at the first site and r²SCAN's one or two highest tops, so they can miss their own highest. It's that atom's own barrier, with no field and no other defect. The charge is the whole cell's, and the barrier has no correction for its images. The film's strain energy is that of its atoms as they stand, with the guest taken away, over the untouched film. Its lasting change compares the last site with the first, each emptied and relaxed. Two of the film's atoms count as bonded up to 0.33 Å over their covalent radii's sum, unless both are Si, Ge, B or P and they share two or more N, O or C neighbours. A bond is listed as broken or made only if their distance also changes by over 0.5 Å, and a metal's contacts with metals, Si or Ge aren't listed.", "this_charge's_mean_energy_over_the_stablest_at_mid-gap_eV": {"r²SCAN": 0.0, "HSE06": 0.0}, "mean_barrier_eV": {"r²SCAN": 0.95, "r²SCAN+rVV10": 0.96, "PBEsol": 0.84, "HSE06": 0.93, "DD-PBE0": 0.89}, "methods_spread_percent_of_r²SCAN's": 13, "methods_agree_on_the_cells'_order": true, "rates": {"about": "log₁₀ of the rate a second of such a move, from each method's mean barrier, with an assumed prefactor of 10¹³ a second, no field, and the film and the charge unchanged. An error of 0.2 eV is 1.5 powers of ten at 400 °C.", "100 °C": {"r²SCAN": 0.2, "r²SCAN+rVV10": 0.0, "PBEsol": 1.7, "HSE06": 0.4, "DD-PBE0": 1.0, "r²SCAN's_slowest_and_fastest_cells": [-6.0, 9.0]}, "400 °C": {"r²SCAN": 5.9, "r²SCAN+rVV10": 5.8, "PBEsol": 6.7, "HSE06": 6.0, "DD-PBE0": 6.3, "r²SCAN's_slowest_and_fastest_cells": [2.4, 10.8]}}, "by_cell": {"cell 1": {"search": "179 pulls and 5 bands met 17 sites and 7 converged saddles, in 4,225 force calls, of which the last 3,622 gained little or nothing.", "barrier_eV": {"r²SCAN": 1.01, "r²SCAN+rVV10": 0.98, "PBEsol": 0.91, "HSE06": 1.1, "DD-PBE0": 0.98}, "r²SCAN": {"lowest_site": {"film's_bonds_changed": "none", "neighbours_Å": "none (the nearest is O at 2.94)", "guest's_Bader_charge_e": 0.9, "cell's_moment_μB": 0, "lowest_empty_level": {"over_the_film's_valence_edge_eV": 4.75, "share_on_the_guest": 0.62}, "film's_strain_energy_eV": 0.22, "atoms_within_3.6_Å_of_the_guest_xyz": "O -2.05 -0.60 -2.02; O -2.36 -1.88 0.24; O -2.01 1.23 1.98; O 3.00 0.43 0.70; O 2.49 -1.97 -0.03; O 0.47 1.44 3.09; O -0.38 3.20 1.35; Si -0.85 2.22 2.57; O 2.84 1.29 -1.77"}, "highest_top": {"distance_from_the_lowest_site_Å": 8.2, "film's_bonds_changed_since_then": "none", "neighbours_Å": "O 2.57, O 2.70", "guest's_Bader_charge_e": 0.85, "cell's_moment_μB": 0, "lowest_empty_level": {"over_the_film's_valence_edge_eV": 4.8, "share_on_the_guest": 0.61}, "film's_strain_energy_eV": 0.6, "atoms_within_3.6_Å_of_the_guest_xyz": "O -1.03 0.44 2.31; O 1.84 -0.38 -1.94; O -0.22 -2.10 -2.02; O -2.88 -0.17 0.71; O 0.69 2.41 1.64; O -2.45 -0.12 -1.77; Si 0.61 -0.94 -2.83; Si 0.08 1.47 2.87; O -0.38 0.25 -3.24; Si -2.48 -0.28 2.26; O 1.24 0.44 3.29; Si -1.87 0.85 -2.94"}, "hops": [{"top_eV": 0.56, "neighbours_at_the_top_Å": "O 2.63, O 2.71", "next_site_eV": 0.02, "neighbours_there_Å": "none (the nearest is O at 2.75)", "guest_moves_Å": 7.0, "film's_largest_move_Å": 0.1, "lesser_sites_passed": 4}, {"top_eV": 1.01, "neighbours_at_the_top_Å": "O 2.57, O 2.70", "next_site_eV": 0.01, "neighbours_there_Å": "none (the nearest is O at 2.89)", "guest_moves_Å": 5.5, "film's_largest_move_Å": 0.1}], "film's_bonds_changed_at_the_end": "none", "lasting_change_in_the_film_eV": 0.0}}, "cell 2": {"search": "200 pulls and 6 bands met 14 sites and 6 converged saddles, in 4,136 force calls, of which the last 3,626 gained little or nothing.", "barrier_eV": {"r²SCAN": 1.41, "r²SCAN+rVV10": 1.41, "PBEsol": 1.24, "HSE06": 1.37, "DD-PBE0": 1.32}, "r²SCAN": {"lowest_site": {"film's_bonds_changed": "none", "neighbours_Å": "none (the nearest is O at 2.82)", "guest's_Bader_charge_e": 0.87, "cell's_moment_μB": 0, "film's_strain_energy_eV": 0.23, "atoms_within_3.6_Å_of_the_guest_xyz": "O -2.14 -1.70 0.70; O 1.20 2.52 -0.85; O 1.63 -1.65 -1.79; O 2.17 -0.10 2.01; O -2.88 1.08 -0.64; O -0.82 -1.74 -2.50; O -1.42 0.77 -2.82; O -2.25 0.32 2.59; O 1.77 -2.53 1.57; Si -2.29 1.83 -1.97; Si 2.93 -1.42 1.44"}, "highest_top": {"distance_from_the_lowest_site_Å": 5.8, "film's_bonds_changed_since_then": "none", "neighbours_Å": "O 2.56, O 2.57, O 2.58", "guest's_Bader_charge_e": 0.84, "cell's_moment_μB": 0, "highest_filled_level": {"over_the_film's_valence_edge_eV": -0.74, "share_on_the_guest": 0.39}, "lowest_empty_level": {"over_the_film's_valence_edge_eV": 4.79, "share_on_the_guest": 0.62}, "film's_strain_energy_eV": 0.8, "atoms_within_3.6_Å_of_the_guest_xyz": "O 0.80 -2.43 0.09; O 2.51 -0.52 0.05; O -2.45 0.82 -0.04; O -0.76 2.62 0.92; Si -1.84 2.32 -0.25; O -1.00 2.36 -1.64; Si 2.41 -2.15 -0.11; O 2.49 2.05 -0.79; Si 3.30 0.91 0.05; O -1.63 -2.92 -0.93; Si -0.36 -3.56 -0.16"}, "hops": [{"top_eV": 0.3, "neighbours_at_the_top_Å": "O 2.65", "next_site_eV": 0.08, "neighbours_there_Å": "none (the nearest is O at 2.79)", "guest_moves_Å": 5.4, "film's_largest_move_Å": 0.1, "lesser_sites_passed": 2}, {"top_eV": 1.41, "neighbours_at_the_top_Å": "O 2.56, O 2.57, O 2.58", "next_site_eV": 0.23, "neighbours_there_Å": "O 2.65", "guest_moves_Å": 5.0, "film's_largest_move_Å": 0.2}, {"top_eV": 0.57, "neighbours_at_the_top_Å": "O 2.63", "next_site_eV": 0.2, "neighbours_there_Å": "none (the nearest is O at 2.89)", "guest_moves_Å": 5.3, "film's_largest_move_Å": 0.2, "lesser_sites_passed": 2}], "film's_bonds_changed_at_the_end": "none", "lasting_change_in_the_film_eV": 0.0}}, "cell 3": {"search": "148 pulls and 5 bands met 14 sites and 6 converged saddles, in 2,682 force calls, until nothing was left to try.", "barrier_eV": {"r²SCAN": 1.09, "r²SCAN+rVV10": 1.1, "PBEsol": 0.94, "HSE06": 1.09, "DD-PBE0": 1.08}, "r²SCAN": {"lowest_site": {"film's_bonds_changed": "none", "neighbours_Å": "none (the nearest is O at 2.93)", "guest's_Bader_charge_e": 0.88, "cell's_moment_μB": 0, "lowest_empty_level": {"over_the_film's_valence_edge_eV": 5.11, "share_on_the_guest": 0.53}, "film's_strain_energy_eV": 0.23, "atoms_within_3.6_Å_of_the_guest_xyz": "O 0.17 -2.16 -1.97; O -2.09 -2.03 -0.67; O 2.10 -2.11 0.42; O -1.24 -1.28 2.55; O -1.40 0.82 -2.70; O -1.21 2.91 0.24; O -2.05 1.13 2.13; O -0.14 -3.27 1.41"}, "highest_top": {"distance_from_the_lowest_site_Å": 9.6, "film's_bonds_changed_since_then": "none", "neighbours_Å": "O 2.57", "guest's_Bader_charge_e": 0.85, "cell's_moment_μB": 0, "lowest_empty_level": {"over_the_film's_valence_edge_eV": 4.8, "share_on_the_guest": 0.62}, "film's_strain_energy_eV": 0.64, "atoms_within_3.6_Å_of_the_guest_xyz": "O 2.04 -1.27 0.90; O -2.11 0.39 -1.66; O -1.05 2.54 -0.46; O 1.48 1.01 2.18; O 1.13 -2.48 -1.28; Si -2.43 1.70 -0.78; O -1.20 -1.95 -2.25; Si 2.53 -0.27 2.10; O -3.04 1.17 0.63; Si 2.02 -2.71 0.08; O -0.99 1.01 3.13; Si -2.58 -1.15 -1.98"}, "hops": [{"top_eV": 0.19, "neighbours_at_the_top_Å": "none (the nearest is O at 2.83)", "next_site_eV": 0.06, "neighbours_there_Å": "none (the nearest is O at 2.90)", "guest_moves_Å": 3.3, "film's_largest_move_Å": 0.1}, {"top_eV": 1.09, "neighbours_at_the_top_Å": "O 2.57", "next_site_eV": 0.02, "neighbours_there_Å": "none (the nearest is O at 2.89)", "guest_moves_Å": 8.7, "film's_largest_move_Å": 0.1, "lesser_sites_passed": 2}], "film's_bonds_changed_at_the_end": "none", "lasting_change_in_the_film_eV": 0.0}}, "cell 4": {"search": "114 pulls and 3 bands met 14 sites and 9 converged saddles, in 2,706 force calls, until nothing was left to try.", "barrier_eV": {"r²SCAN": 0.3, "r²SCAN+rVV10": 0.36, "PBEsol": 0.28, "HSE06": 0.17, "DD-PBE0": 0.2}, "r²SCAN": {"lowest_site": {"film's_bonds_changed": "none", "neighbours_Å": "none (the nearest is O at 2.81)", "guest's_Bader_charge_e": 0.89, "cell's_moment_μB": 0, "lowest_empty_level": {"over_the_film's_valence_edge_eV": 4.94, "share_on_the_guest": 0.58}, "film's_strain_energy_eV": 0.23, "atoms_within_3.6_Å_of_the_guest_xyz": "O -1.43 1.88 1.52; O -2.40 1.43 -0.76; O 2.17 1.39 1.60; O -0.68 -1.87 2.29; O 2.15 -2.28 -0.61; O -1.50 -3.23 0.06; Si -2.60 2.39 0.52"}, "highest_top": {"distance_from_the_lowest_site_Å": 8.2, "film's_bonds_changed_since_then": "none", "neighbours_Å": "none (the nearest is O at 2.84)", "guest's_Bader_charge_e": 0.91, "cell's_moment_μB": 0, "lowest_empty_level": {"over_the_film's_valence_edge_eV": 4.24, "share_on_the_guest": 0.72}, "film's_strain_energy_eV": 0.22, "atoms_within_3.6_Å_of_the_guest_xyz": "O 0.38 -2.31 -1.62; O -1.16 -0.57 -2.70; O -1.90 1.74 -1.80; Si -2.46 0.33 -2.39; O -3.25 -0.44 -1.25"}, "hops": [{"top_eV": 0.23, "neighbours_at_the_top_Å": "O 2.68", "next_site_eV": 0.05, "neighbours_there_Å": "none (the nearest is O at 2.94)", "guest_moves_Å": 4.6, "film's_largest_move_Å": 0.1}, {"top_eV": 0.25, "top_is": "a site with next to no barrier beside it", "neighbours_at_the_top_Å": "none (the nearest is O at 2.81)", "next_site_eV": 0.2, "neighbours_there_Å": "none (the nearest is O at 2.94)", "guest_moves_Å": 4.9, "film's_largest_move_Å": 0.1, "lesser_sites_passed": 1}, {"top_eV": 0.3, "neighbours_at_the_top_Å": "none (the nearest is O at 2.84)", "next_site_eV": 0.09, "neighbours_there_Å": "none (the nearest is O at 2.76)", "guest_moves_Å": 4.5, "film's_largest_move_Å": 0.1}], "film's_bonds_changed_at_the_end": "none", "lasting_change_in_the_film_eV": 0.0}}}, "run_times": ["further relaxations at one charge, in r²SCAN at the searches' cutoff, in our DFT code, 4 runs (109 atoms): 665 to 1,628 s each on 8 vCPUs (AMD EPYC, Intel Xeon).", "a stretch of the search for hops, in r²SCAN at the searches' cutoff, in our DFT code, 4 runs (109 atoms): 4,239 to 7,153 s each on 16 vCPUs (Intel Xeon).", "single points in r²SCAN, with the search for lower states, in our DFT code, 8 runs (108 to 109 atoms): 61 to 497 s each on 8 vCPUs (AMD EPYC, Intel Xeon).", "single points in r²SCAN, then r²SCAN+rVV10, then PBEsol, with the search for lower states, in our DFT code, 9 runs (109 atoms): 55 to 192 s each on 8 vCPUs (AMD EPYC, Intel Xeon).", "single points in HSE06, then DD-PBE0, with the search for lower states, in our DFT code, 9 runs (109 atoms): 14 to 27 s each on one H100.", "relaxations of the film with the guest taken out, in r²SCAN at the searches' cutoff, in our DFT code, 4 runs (108 atoms): 112 to 350 s each on 4 vCPUs (AMD EPYC, Intel Xeon)."]}